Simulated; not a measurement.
{"formula": "AgInSiSe4", "space_group": "I-4", "property": "electric field gradients and quadrupole couplings", "method": {"name": "r²SCAN+rVV10", "program": "dft", "known_error": "In our tests on 74 crystals, 83 quadrupole couplings of various elements lay typically 10% from the measured ones, and within 25% four times in five, though small ones can be far off."}, "notes": ["The gradients are for atoms at rest. Vzz is the tensor's principal value of largest size. A coupling is the size of eQVzz/h, for the isotope's tabulated quadrupole moment Q (Stone, IAEA, INDC(NDS)-0833, 2021).", "Spin–orbit coupling is left out, which can move the gradients at and beside In. In our tests it moved some heavy elements' by next to nothing, and Bi's in Bi₂Se₃ by over half.", "The remaining notes are on the crystal's structure and ground state.", "r²SCAN+rVV10 puts Cu's and Ag's filled d levels too high, so such a compound's gap is typically 0.6 to 1.1 eV too narrow, and can close."], "structure": {"cell": {"a": 6.045, "c": 10.284}, "sites": [["Ag", "2a", 0, 0, 0], ["In", "2b", 0, 0, 0.5], ["Si", "2c", 0, 0.5, 0.25], ["Se", "8g", 0.234, 0.2617, 0.3536]], "relaxed_in": "r²SCAN+rVV10", "starting_structure": "a calculated one from the Alexandria database"}, "values": {"sites": {"Ag": {"Vzz_1e21_V_per_m2": 1.4, "asymmetry": 0.0}, "In": {"Vzz_1e21_V_per_m2": -0.84, "asymmetry": 0.0, "Vzz_axis": "along c", "isotope": "115In", "quadrupole_coupling_size_MHz": 15.7, "highest_NQR_line_MHz": 2.61}, "Si": {"Vzz_1e21_V_per_m2": 1.03, "asymmetry": 0.0}, "Se": {"Vzz_1e21_V_per_m2": -23.7, "asymmetry": 0.8}}}, "ground_state": {"method": "r²SCAN+rVV10", "program": "dft", "energy_above_hull_meV_per_atom": 12, "magnetic_order": "none"}, "notes_on_the_results": {"notes": ["By Löwdin's projections, In's p orbital along the axis of Vzz holds 0.53 electrons, and the two across it 0.52 each on average. These counts move charge from anions to cations, so they compare only between sites with like neighbours, and to about 0.03 electron. In our tests an imbalance of under 0.2 electron followed the gradient poorly."]}, "run_times": {"this_property": ["r²SCAN+rVV10 single point with electric field gradients (7 atoms, 6×6×6 k-mesh): 25 s on 4 vCPUs (AMD EPYC).", "r²SCAN+rVV10 single point (7 atoms, 6×6×6 k-mesh): 29 s on 4 vCPUs (AMD EPYC).", "Together these used 3.6 vCPU-minutes."]}}